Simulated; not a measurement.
{"formula": "ZrTe3O8", "space_group": "Ia-3", "property": "relaxed structure and ground state", "method": {"name": "RPBE", "program": "dft", "in_general": "The crystal is relaxed with density functional theory in a plane-wave PAW code, using RPBE, a GGA functional, with spin. DFT starts from a learned potential's guess (PET-MAD or PET-OMat) where that lies near the starting structure, and from the starting structure too where the guess goes far. A few collinear magnetic orders are tried wherever a moment survives, and the relaxation keeps the starting symmetry unless such an order lowers it. All this is at 0 K, for perfectly ordered crystals, without zero-point energy, spin–orbit coupling, a Hubbard U or long-range dispersion forces."}, "values": {"volume_Å3_per_atom": 17.69, "density_g_per_cm3": 4.71, "formation_energy_eV_per_atom": -1.467, "band_gap_eV": 3.73, "least_direct_gap_eV": 3.74, "magnetic_order": "none"}, "structure": {"cell": {"a": 11.931}, "sites": [["Zr", "8a", 0, 0, 0], ["Te", "24d", 0.1846, 0, 0.25], ["O", "16c", 0.1632, 0.1632, 0.1632], ["O", "48e", 0.0608, 0.1436, 0.584]], "relaxed_in": "RPBE", "starting_structure": "a measured one from the Crystallography Open Database", "before_relaxation": {"space_group": "Ia-3", "cell": {"a": 11.308}, "sites": [["Zr", "8a", 0, 0, 0], ["Te", "24d", 0.2064, 0, 0.25], ["O", "16c", 0.1707, 0.1707, 0.1707], ["O", "48e", 0.0621, 0.138, 0.6035]]}}, "measured": ["Measured at an unlisted temperature: a = 11.308 Å (Zeitschrift für Kristallographie - New Crystal Structures 218, 293, 2003; COD 8100418). The relaxed volume is 17.5% larger. In the measured cell, the relaxed fractional coordinates put every atom within 0.25 Å of its measured place."], "notes_on_the_results": {"notes": ["Relaxed ZrTe₃O₈: space group Ia-3, 48 atoms in the primitive cell, 17.69 Å³ per atom, 4.71 g/cm³", "Neighbours: Zr has 6 O at 2.11 Å [ZrO₆ octahedron, angles 87 to 93°]. Te has 4 O (2 at 1.89 and 2 at 2.22 Å, the nearest two 101° apart). O1 has 3 Te at 2.22 Å. O2 has 1 Te at 1.89 Å and 1 Zr at 2.11 Å (Te–O–Zr 136°).", "Formation energy: −1.467 eV per atom, from hcp Zr (space group P6_3/mmc), trigonal Te (space group P3_121) and O₂ molecules.", "Magnetism: no moments survive from a start with parallel spins.", "Band gap (RPBE): 3.73 eV, indirect, from a point near k = (0.38, 0, 0) to Γ. At their nearest, the two edges' k-points lie 0.20 Å⁻¹ apart. The least direct gap is 3.74 eV, at Γ. Here k is in the reciprocal axes of the conventional cell."]}, "run_times": {"this_calculation": ["The learned potential PET-MAD, first guess at the structure, which DFT may not use (48 atoms): 19 s on 4 vCPUs (AMD EPYC).", "RPBE single point (48 atoms, 3×3×3 k-mesh, spin-polarised): 25 s on 4 vCPUs (AMD EPYC).", "RPBE single point (48 atoms, 4×4×4 k-mesh): 7 s on 16 vCPUs (AMD EPYC).", "RPBE relaxation (48 atoms, 3×3×3 k-mesh, 8 steps): 13 s on 16 vCPUs (Intel Xeon).", "RPBE single point with band energies, 2 runs (48 atoms, 3×3×3 k-mesh): 9 s (bands at 14 k-points) and 12 s (bands at 8 k-points) on 16 vCPUs.", "Together these used 14 vCPU-minutes."]}}